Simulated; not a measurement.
{"formula": "Eu2O2(SO4)", "space_group": "C2/c", "property": "sound speeds, the Debye temperature, and rough estimates of the thermal conductivity", "method": {"name": "Christoffel's equation for sound, starting from the crystal as relaxed in r²SCAN+D3", "program": "dft", "run_in": "r²SCAN+D3", "by_quantity": ["Debye temperature, longitudinal speed of sound, transverse speed of sound: r²SCAN+D3, from the elastic constants"], "in_general": "The elastic constants, from strained cells in the ground state's own method, give the speeds and the Debye temperature. Cahill's model gives the conductivity of a glass, and Slack's formula a rough one for the crystal, with no scattering calculated and the anharmonicity guessed from Poisson's ratio. In our test on 51 measured crystals, with r²SCAN's elastic constants, Slack's was typically off by a factor of 2.6, either way. The ground state's own program gives the stresses. Our own scripts fit the elastic constants to them, and apply the published formulas.", "caveats": ["The ground state's runs didn't search the filling of the open d or f shell, so a state of lower energy, perhaps with a gap, may have been missed."]}, "caution": "Some of these results are doubtful; see the notes after them.", "structure": {"cell": {"a": 13.795, "b": 4.168, "c": 8.078, "beta": 107.4}, "sites": [["Eu", "8f", 0.1681, 0.0102, 0.0835], ["S", "4e", 0, 0.4484, 0.25], ["O", "8f", 0.0009, 0.238, 0.3988], ["O", "8f", 0.0923, 0.3531, 0.7955], ["O", "8f", 0.2457, 0.4812, 0.6228]], "relaxed_in": "r²SCAN+D3", "starting_structure": "a measured one from the Crystallography Open Database"}, "values": {"longitudinal_sound_speed_of_a_polycrystal_in_km/s": 5.4, "shear_sound_speed_of_a_polycrystal_in_km/s": 2.77, "Debye_mean_of_the_sound_speeds_in_km/s": 3.08, "highest_sound_speed_in_any_direction_in_km/s": 5.71, "lowest_sound_speed_in_any_direction_in_km/s": 2.36, "acoustic_impedance_of_a_polycrystal_in_MRayl": 34.9, "Debye_temperature_from_the_elastic_constants_in_K": 398, "least_lattice_thermal_conductivity_at_300_K_by_Cahill's_model_in_W/(m_K)": 1.0, "lattice_thermal_conductivity_at_300_K_by_Slack's_formula_in_W/(m_K)": null}, "notes_on_the_results": {"notes": ["Sound, from the elastic constants by the DFT code's r²SCAN+D3: in a polycrystal 5.40 km/s lengthwise and 2.77 in shear, from a bulk modulus of 123 GPa, a shear modulus of 49.5 GPa and a density of 6.47 g/cm³. Its acoustic impedance is 34.9 MRayl.", "The three waves' speeds in km/s are 5.19, 2.69 and 2.50 along a; 5.52, 3.32 and 2.50 along b; 5.39, 3.29 and 2.96 along c. Over all directions they range from 2.36 to 5.71.", "Debye temperature: 398 K, from a mean speed of 3.08 km/s, which is over the single crystal's directions and weights the slowest waves most.", "Cahill's model gives 1.00 W/(m K) at 300 K for the conductivity that its lattice would have as a glass, which is roughly the least that it could have.", "In r²SCAN+D3 it is a metal, whose electrons carry and scatter heat, so Slack's estimate is left out.", "A strain moves atoms by up to 0.07 Å, so a constant may depend on the strain's size."]}, "run_times": {"this_calculation": ["r²SCAN+D3 relaxation in a fixed cell for the elastic constants, 9 runs (18 atoms, 1,183 k-points, spin-polarised): from 6.9 min (4 steps) to 2.0 h (7 steps) on 16 vCPUs, summing to 9.0 h.", "r²SCAN+D3 single point for the elastic constants (18 atoms, 1,183 k-points, spin-polarised): 9.0 min on 16 vCPUs (Intel Xeon).", "Together these used 147 vCPU-hours."]}}